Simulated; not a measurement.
{"series": "Guests put into the same voids of amorphous Ru₇₀Ta₃₀", "what_changes": "the guest", "about": "These values are gathered from the members' own records, and the series may have further members that aren't given here. A pair of members is compared in the methods that have both. The methods disagree on it if two put it in opposite orders, each by more than any stated margin, and it's otherwise too close to tell if one is within that margin. Signs are counted likewise. A percentage is null where the mean size is within the margin. Agreement between methods doesn't show that they're right.", "quantities": [{"quantity": "the mean solution energy of an extra atom that was put into a void, against its element, in eV", "methods_and_checks": ["Plane-wave PAW DFT, on paths that a learned potential proposed, in cells of 100 to 120 atoms that learned potentials quenched. The other methods are single points on them, and PBEsol's and RPBE's are scaled to their own volumes. This missed its check. In 16 scored cases in glasses of metals alone, the main method's mean barrier was on average 48% from the measured activation energy of diffusion (Hahn et al., 1987; Dörner and Mehrer, 1991; Sharma et al., 1994; Faupel et al., 2003; Rigoni et al., 2024), and too low in all, where our mark was 20%. So these single hops' barriers and rates shouldn't be taken for those of long-range diffusion. Changes between guests in one glass were off by a mean of 0.18 eV, or 65% of their measured size, and 8 of the 8 over 0.3 eV had the right sign. Ag's mean barrier in CuZr was 32% over a doubtful measurement that we had set aside beforehand. No solution energy was checked. Sites differ, so in nitrides and carbides a case's mean solution energy has a standard error of about 0.24 eV (34% of its typical size), and its mean barrier one of 0.23 eV (18%). In other hosts those are 0.16 eV (26%) and 0.18 eV (16%)."], "members": [{"member": "Li", "note": "In 2 of 6 places it took a host atom's site.", "r²SCAN": 0.42, "PBEsol": 0.46, "RPBE": 0.41}, {"member": "Be", "note": "Its record has doubts on 1 of 6 places.", "PBEsol": -0.52, "RPBE": -0.52}, {"member": "B", "r²SCAN": -1.0, "PBEsol": -1.03, "RPBE": -0.94}, {"member": "Na", "note": "In 2 of 6 places it took a host atom's site. Its record has doubts on 2 of 6 places.", "r²SCAN": 2.68, "PBEsol": 2.75, "RPBE": 2.73}, {"member": "Mg", "note": "In 3 of 6 places it took a host atom's site. Its record has doubts on 1 of 6 places.", "r²SCAN": 0.67, "PBEsol": 0.66, "RPBE": 0.63}, {"member": "Al", "note": "In 3 of 6 places it took a host atom's site.", "r²SCAN": -0.75, "PBEsol": -0.7, "RPBE": -0.68}, {"member": "Si", "note": "In 1 of 6 places it took a host atom's site. Its record has doubts on 1 of 6 places.", "r²SCAN": -1.31, "PBEsol": -1.43, "RPBE": -1.22}, {"member": "P", "r²SCAN": -1.66, "PBEsol": -1.81}, {"member": "K", "note": "In 5 of 6 places it took a host atom's site. Its record has doubts on 1 of 6 places.", "r²SCAN": 5.19, "PBEsol": 5.14, "RPBE": 5.27}, {"member": "Ti", "note": "In 2 of 6 places it took a host atom's site. Its record has doubts on 2 of 6 places.", "r²SCAN": -0.83, "PBEsol": -0.83, "RPBE": -0.74}, {"member": "V", "note": "In 2 of 6 places it took a host atom's site. Its record has doubts on 1 of 6 places.", "r²SCAN": -0.45, "PBEsol": -0.44, "RPBE": -0.41}, {"member": "Cr"}, {"member": "Mn"}, {"member": "Fe"}, {"member": "Co"}, {"member": "Ni"}, {"member": "Cu", "note": "In 3 of 6 places it took a host atom's site.", "r²SCAN": 0.41, "PBEsol": 0.32, "RPBE": 0.39}, {"member": "Zn", "note": "In 3 of 6 places it took a host atom's site. Its record has doubts on 2 of 6 places.", "r²SCAN": 0.11, "PBEsol": 0.09, "RPBE": 0.18}, {"member": "Ga", "note": "In 3 of 6 places it took a host atom's site. Its record has doubts on 1 of 6 places.", "r²SCAN": -0.49, "RPBE": -0.37}, {"member": "Ge", "note": "In 2 of 6 places it took a host atom's site. Its record has doubts on 1 of 6 places.", "r²SCAN": -0.48, "PBEsol": -0.69, "RPBE": -0.43}, {"member": "Y", "note": "In 4 of 6 places it took a host atom's site.", "PBEsol": 0.89, "RPBE": 0.85}, {"member": "Zr", "note": "In 4 of 6 places it took a host atom's site.", "r²SCAN": -0.52, "PBEsol": -0.51, "RPBE": -0.5}, {"member": "Mo", "note": "In 4 of 6 places it took a host atom's site. Its record has doubts on 1 of 6 places.", "r²SCAN": 0.29, "PBEsol": 0.2, "RPBE": 0.24}, {"member": "Ru", "note": "In 3 of 6 places it took a host atom's site. Its record has doubts on 1 of 6 places.", "r²SCAN": 0.16, "PBEsol": 0.08, "RPBE": 0.11}, {"member": "Rh", "note": "In 3 of 6 places it took a host atom's site. Its record has doubts on 2 of 6 places.", "r²SCAN": -0.24, "RPBE": -0.26}, {"member": "Pd", "note": "In 2 of 6 places it took a host atom's site. Its record has doubts on 1 of 6 places.", "PBEsol": -0.23, "RPBE": -0.07}, {"member": "Ag", "note": "In 3 of 6 places it took a host atom's site.", "r²SCAN": 1.36, "PBEsol": 1.15, "RPBE": 1.29}, {"member": "In", "note": "In 3 of 6 places it took a host atom's site. Its record has doubts on 3 of 6 places.", "r²SCAN": 0.52, "PBEsol": 0.56, "RPBE": 0.72}, {"member": "Sn", "note": "In 3 of 6 places it took a host atom's site.", "PBEsol": 0.27, "RPBE": 0.41}, {"member": "Sb", "note": "In 3 of 6 places it took a host atom's site. Its record has doubts on 1 of 6 places.", "PBEsol": 0.22, "RPBE": 0.44}, {"member": "La", "note": "In 3 of 6 places it took a host atom's site.", "PBEsol": 1.0, "RPBE": 1.04}, {"member": "Hf", "note": "In 3 of 6 places it took a host atom's site.", "r²SCAN": -0.64, "RPBE": -0.56}, {"member": "Ta", "note": "In 3 of 6 places it took a host atom's site. Its record has doubts on 1 of 6 places.", "r²SCAN": -0.52, "PBEsol": -0.5, "RPBE": -0.48}, {"member": "W", "note": "In 2 of 6 places it took a host atom's site. Its record has doubts on 1 of 6 places.", "PBEsol": 0.3, "RPBE": 0.28}, {"member": "Re", "note": "In 2 of 6 places it took a host atom's site.", "r²SCAN": 0.29, "PBEsol": 0.23, "RPBE": 0.25}, {"member": "Ir", "note": "In 3 of 6 places it took a host atom's site.", "r²SCAN": -0.51, "RPBE": -0.5}, {"member": "Pt", "note": "In 4 of 6 places it took a host atom's site.", "r²SCAN": -0.5, "PBEsol": -0.55, "RPBE": -0.48}, {"member": "Au", "note": "In 2 of 6 places it took a host atom's site."}, {"member": "Bi", "note": "In 4 of 6 places it took a host atom's site.", "PBEsol": 1.58, "RPBE": 1.76}]}, {"quantity": "the mean barrier of the lowest single hop that was found from where it came to rest, in eV", "methods_and_checks": ["Plane-wave PAW DFT, on paths that a learned potential proposed, in cells of 100 to 120 atoms that learned potentials quenched. The other methods are single points on them, and PBEsol's and RPBE's are scaled to their own volumes. This missed its check. In 16 scored cases in glasses of metals alone, the main method's mean barrier was on average 48% from the measured activation energy of diffusion (Hahn et al., 1987; Dörner and Mehrer, 1991; Sharma et al., 1994; Faupel et al., 2003; Rigoni et al., 2024), and too low in all, where our mark was 20%. So these single hops' barriers and rates shouldn't be taken for those of long-range diffusion. Changes between guests in one glass were off by a mean of 0.18 eV, or 65% of their measured size, and 8 of the 8 over 0.3 eV had the right sign. Ag's mean barrier in CuZr was 32% over a doubtful measurement that we had set aside beforehand. No solution energy was checked. Sites differ, so in nitrides and carbides a case's mean solution energy has a standard error of about 0.24 eV (34% of its typical size), and its mean barrier one of 0.23 eV (18%). In other hosts those are 0.16 eV (26%) and 0.18 eV (16%)."], "members": [{"member": "Li", "note": "In 2 of 6 places it took a host atom's site.", "r²SCAN": 1.19, "PBEsol": 1.21, "RPBE": 1.14}, {"member": "Be", "note": "Its record has doubts on 1 of 6 places.", "r²SCAN": 1.22, "PBEsol": 1.3, "RPBE": 1.17}, {"member": "B", "r²SCAN": 1.08, "PBEsol": 1.13, "RPBE": 1.01}, {"member": "Na", "note": "In 2 of 6 places it took a host atom's site. Its record has doubts on 2 of 6 places.", "PBEsol": 1.9, "RPBE": 1.66}, {"member": "Mg", "note": "In 3 of 6 places it took a host atom's site. Its record has doubts on 1 of 6 places.", "r²SCAN": 1.74, "PBEsol": 1.88, "RPBE": 1.69}, {"member": "Al", "note": "In 3 of 6 places it took a host atom's site.", "r²SCAN": 1.32, "PBEsol": 1.35, "RPBE": 1.23}, {"member": "Si", "note": "In 1 of 6 places it took a host atom's site. Its record has doubts on 1 of 6 places.", "PBEsol": 1.13, "RPBE": 1.04}, {"member": "P", "PBEsol": 1.16, "RPBE": 1.07}, {"member": "K", "note": "In 5 of 6 places it took a host atom's site. Its record has doubts on 1 of 6 places.", "r²SCAN": 1.79, "PBEsol": 1.89, "RPBE": 1.69}, {"member": "Ti", "note": "In 2 of 6 places it took a host atom's site. Its record has doubts on 2 of 6 places.", "r²SCAN": 1.53, "PBEsol": 1.57, "RPBE": 1.43}, {"member": "V", "note": "In 2 of 6 places it took a host atom's site. Its record has doubts on 1 of 6 places.", "r²SCAN": 1.57, "PBEsol": 1.63}, {"member": "Cr"}, {"member": "Mn"}, {"member": "Fe"}, {"member": "Co"}, {"member": "Ni"}, {"member": "Cu", "note": "In 3 of 6 places it took a host atom's site.", "r²SCAN": 1.37, "PBEsol": 1.43, "RPBE": 1.3}, {"member": "Zn", "note": "In 3 of 6 places it took a host atom's site. Its record has doubts on 2 of 6 places.", "r²SCAN": 1.39, "PBEsol": 1.44, "RPBE": 1.31}, {"member": "Ga", "note": "In 3 of 6 places it took a host atom's site. Its record has doubts on 1 of 6 places.", "r²SCAN": 1.41, "PBEsol": 1.46, "RPBE": 1.33}, {"member": "Ge", "note": "In 2 of 6 places it took a host atom's site. Its record has doubts on 1 of 6 places.", "r²SCAN": 1.32, "PBEsol": 1.37, "RPBE": 1.22}, {"member": "Y", "note": "In 4 of 6 places it took a host atom's site.", "r²SCAN": 1.79, "PBEsol": 1.81, "RPBE": 1.66}, {"member": "Zr", "note": "In 4 of 6 places it took a host atom's site.", "r²SCAN": 2.02, "PBEsol": 2.06, "RPBE": 1.9}, {"member": "Mo", "note": "In 4 of 6 places it took a host atom's site. Its record has doubts on 1 of 6 places.", "PBEsol": 2.03, "RPBE": 1.83}, {"member": "Ru", "note": "In 3 of 6 places it took a host atom's site. Its record has doubts on 1 of 6 places.", "PBEsol": 1.84, "RPBE": 1.67}, {"member": "Rh", "note": "In 3 of 6 places it took a host atom's site. Its record has doubts on 2 of 6 places.", "r²SCAN": 1.76, "PBEsol": 1.86, "RPBE": 1.68}, {"member": "Pd", "note": "In 2 of 6 places it took a host atom's site. Its record has doubts on 1 of 6 places.", "r²SCAN": 1.87, "PBEsol": 1.94, "RPBE": 1.74}, {"member": "Ag", "note": "In 3 of 6 places it took a host atom's site.", "r²SCAN": 1.9, "RPBE": 1.79}, {"member": "In", "note": "In 3 of 6 places it took a host atom's site. Its record has doubts on 3 of 6 places.", "r²SCAN": 1.83, "PBEsol": 1.83, "RPBE": 1.67}, {"member": "Sn", "note": "In 3 of 6 places it took a host atom's site.", "PBEsol": 1.91, "RPBE": 1.68}, {"member": "Sb", "note": "In 3 of 6 places it took a host atom's site. Its record has doubts on 1 of 6 places.", "r²SCAN": 1.45, "PBEsol": 1.54, "RPBE": 1.37}, {"member": "La", "note": "In 3 of 6 places it took a host atom's site.", "r²SCAN": 2.38, "PBEsol": 2.42, "RPBE": 2.25}, {"member": "Hf", "note": "In 3 of 6 places it took a host atom's site.", "r²SCAN": 2.13, "PBEsol": 2.14, "RPBE": 2.01}, {"member": "Ta", "note": "In 3 of 6 places it took a host atom's site. Its record has doubts on 1 of 6 places.", "r²SCAN": 1.91, "PBEsol": 1.91, "RPBE": 1.77}, {"member": "W", "note": "In 2 of 6 places it took a host atom's site. Its record has doubts on 1 of 6 places.", "r²SCAN": 1.89, "PBEsol": 1.87}, {"member": "Re", "note": "In 2 of 6 places it took a host atom's site.", "r²SCAN": 1.63, "PBEsol": 1.66, "RPBE": 1.53}, {"member": "Ir", "note": "In 3 of 6 places it took a host atom's site.", "r²SCAN": 2.13, "PBEsol": 2.2, "RPBE": 2.0}, {"member": "Pt", "note": "In 4 of 6 places it took a host atom's site.", "r²SCAN": 1.92, "PBEsol": 1.98, "RPBE": 1.79}, {"member": "Au", "note": "In 2 of 6 places it took a host atom's site.", "r²SCAN": 1.96, "PBEsol": 2.05, "RPBE": 1.83}, {"member": "Bi", "note": "In 4 of 6 places it took a host atom's site.", "r²SCAN": 1.47, "PBEsol": 1.5, "RPBE": 1.37}]}, {"quantity": "the mean energy at that hop's top, against the guest's element, in eV", "methods_and_checks": ["Plane-wave PAW DFT, on paths that a learned potential proposed, in cells of 100 to 120 atoms that learned potentials quenched. The other methods are single points on them, and PBEsol's and RPBE's are scaled to their own volumes. This missed its check. In 16 scored cases in glasses of metals alone, the main method's mean barrier was on average 48% from the measured activation energy of diffusion (Hahn et al., 1987; Dörner and Mehrer, 1991; Sharma et al., 1994; Faupel et al., 2003; Rigoni et al., 2024), and too low in all, where our mark was 20%. So these single hops' barriers and rates shouldn't be taken for those of long-range diffusion. Changes between guests in one glass were off by a mean of 0.18 eV, or 65% of their measured size, and 8 of the 8 over 0.3 eV had the right sign. Ag's mean barrier in CuZr was 32% over a doubtful measurement that we had set aside beforehand. No solution energy was checked. Sites differ, so in nitrides and carbides a case's mean solution energy has a standard error of about 0.24 eV (34% of its typical size), and its mean barrier one of 0.23 eV (18%). In other hosts those are 0.16 eV (26%) and 0.18 eV (16%)."], "members": [{"member": "Li", "note": "In 2 of 6 places it took a host atom's site.", "r²SCAN": 1.61, "PBEsol": 1.67, "RPBE": 1.55}, {"member": "Be", "note": "Its record has doubts on 1 of 6 places.", "r²SCAN": 0.68, "PBEsol": 0.78, "RPBE": 0.65}, {"member": "B", "r²SCAN": 0.08, "PBEsol": 0.1, "RPBE": 0.07}, {"member": "Na", "note": "In 2 of 6 places it took a host atom's site. Its record has doubts on 2 of 6 places.", "r²SCAN": 4.43, "PBEsol": 4.64, "RPBE": 4.38}, {"member": "Mg", "note": "In 3 of 6 places it took a host atom's site. Its record has doubts on 1 of 6 places.", "r²SCAN": 2.42, "PBEsol": 2.54, "RPBE": 2.32}, {"member": "Al", "note": "In 3 of 6 places it took a host atom's site.", "PBEsol": 0.65}, {"member": "Si", "note": "In 1 of 6 places it took a host atom's site. Its record has doubts on 1 of 6 places.", "r²SCAN": -0.19, "PBEsol": -0.31, "RPBE": -0.19}, {"member": "P", "PBEsol": -0.65, "RPBE": -0.42}, {"member": "K", "note": "In 5 of 6 places it took a host atom's site. Its record has doubts on 1 of 6 places.", "r²SCAN": 6.98, "PBEsol": 7.03, "RPBE": 6.96}, {"member": "Ti", "note": "In 2 of 6 places it took a host atom's site. Its record has doubts on 2 of 6 places.", "r²SCAN": 0.69, "PBEsol": 0.75, "RPBE": 0.69}, {"member": "V", "note": "In 2 of 6 places it took a host atom's site. Its record has doubts on 1 of 6 places.", "PBEsol": 1.19, "RPBE": 1.08}, {"member": "Cr"}, {"member": "Mn"}, {"member": "Fe"}, {"member": "Co"}, {"member": "Ni"}, {"member": "Cu", "note": "In 3 of 6 places it took a host atom's site.", "r²SCAN": 1.77, "PBEsol": 1.76, "RPBE": 1.68}, {"member": "Zn", "note": "In 3 of 6 places it took a host atom's site. Its record has doubts on 2 of 6 places.", "r²SCAN": 1.5, "PBEsol": 1.53}, {"member": "Ga", "note": "In 3 of 6 places it took a host atom's site. Its record has doubts on 1 of 6 places.", "r²SCAN": 0.92, "PBEsol": 0.92, "RPBE": 0.96}, {"member": "Ge", "note": "In 2 of 6 places it took a host atom's site. Its record has doubts on 1 of 6 places.", "r²SCAN": 0.84, "PBEsol": 0.68, "RPBE": 0.8}, {"member": "Y", "note": "In 4 of 6 places it took a host atom's site.", "r²SCAN": 2.67, "PBEsol": 2.69, "RPBE": 2.51}, {"member": "Zr", "note": "In 4 of 6 places it took a host atom's site.", "PBEsol": 1.55, "RPBE": 1.4}, {"member": "Mo", "note": "In 4 of 6 places it took a host atom's site. Its record has doubts on 1 of 6 places.", "PBEsol": 2.23, "RPBE": 2.07}, {"member": "Ru", "note": "In 3 of 6 places it took a host atom's site. Its record has doubts on 1 of 6 places.", "r²SCAN": 1.91, "PBEsol": 1.92}, {"member": "Rh", "note": "In 3 of 6 places it took a host atom's site. Its record has doubts on 2 of 6 places.", "r²SCAN": 1.53, "PBEsol": 1.53, "RPBE": 1.43}, {"member": "Pd", "note": "In 2 of 6 places it took a host atom's site. Its record has doubts on 1 of 6 places.", "r²SCAN": 1.85, "PBEsol": 1.71, "RPBE": 1.66}, {"member": "Ag", "note": "In 3 of 6 places it took a host atom's site.", "r²SCAN": 3.26, "PBEsol": 3.12, "RPBE": 3.08}, {"member": "In", "note": "In 3 of 6 places it took a host atom's site. Its record has doubts on 3 of 6 places.", "r²SCAN": 2.35, "PBEsol": 2.39, "RPBE": 2.39}, {"member": "Sn", "note": "In 3 of 6 places it took a host atom's site.", "PBEsol": 2.18, "RPBE": 2.08}, {"member": "Sb", "note": "In 3 of 6 places it took a host atom's site. Its record has doubts on 1 of 6 places.", "r²SCAN": 1.85, "PBEsol": 1.76, "RPBE": 1.81}, {"member": "La", "note": "In 3 of 6 places it took a host atom's site.", "r²SCAN": 3.5, "PBEsol": 3.42, "RPBE": 3.29}, {"member": "Hf", "note": "In 3 of 6 places it took a host atom's site.", "PBEsol": 1.57, "RPBE": 1.45}, {"member": "Ta", "note": "In 3 of 6 places it took a host atom's site. Its record has doubts on 1 of 6 places.", "r²SCAN": 1.38, "PBEsol": 1.41, "RPBE": 1.28}, {"member": "W", "note": "In 2 of 6 places it took a host atom's site. Its record has doubts on 1 of 6 places.", "r²SCAN": 2.22, "PBEsol": 2.18, "RPBE": 2.03}, {"member": "Re", "note": "In 2 of 6 places it took a host atom's site.", "r²SCAN": 1.93, "PBEsol": 1.89}, {"member": "Ir", "note": "In 3 of 6 places it took a host atom's site.", "r²SCAN": 1.62, "PBEsol": 1.66, "RPBE": 1.5}, {"member": "Pt", "note": "In 4 of 6 places it took a host atom's site.", "PBEsol": 1.43, "RPBE": 1.31}, {"member": "Au", "note": "In 2 of 6 places it took a host atom's site.", "r²SCAN": 2.53, "PBEsol": 2.44, "RPBE": 2.38}, {"member": "Bi", "note": "In 4 of 6 places it took a host atom's site.", "r²SCAN": 3.25, "PBEsol": 3.08, "RPBE": 3.13}]}]}